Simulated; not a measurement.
{"formula": "C11H13NO3", "space_group": "P2_1", "property": "spin–orbit splittings at the band edges", "method": {"name": "r²SCAN with spin–orbit coupling", "program": "dft", "known_error": "In our tests on 11 semiconductors with no atom heavier than tellurium, r²SCAN's split-off energies were typically 5% under the measured ones (in Carrier and Wei, arXiv:cond-mat/0403409), while its gaps are usually too narrow, and its spin splittings have had only one test against measurement (Sakano et al., arXiv:1205.3005)."}, "notes": ["The bands, and so the gap, were made self-consistent with spin–orbit coupling, with no atom moved.", "Coordinates of k are in the reciprocal axes of the conventional cell.", "The remaining notes are on the crystal's structure and ground state.", "In a crystal of molecules, the gap in r²SCAN+rVV10 was typically 35 to 45% narrower than by G₀W₀ in our tests."], "structure": {"cell": {"a": 5.472, "b": 7.65, "c": 12.255, "beta": 93.28}, "sites": [["C", "2a", 0.028, 0, 0.3262], ["C", "2a", 0.0417, 0.2029, 0.9421], ["C", "2a", 0.082, 0.217, 0.0548], ["C", "2a", 0.1746, 0.0584, 0.7157], ["C", "2a", 0.1827, 0.2482, 0.7507], ["C", "2a", 0.2113, 0.2719, 0.873], ["C", "2a", 0.2338, 0.1076, 0.3645], ["C", "2a", 0.2919, 0.2994, 0.0989], ["C", "2a", 0.3319, 0.3689, 0.458], ["C", "2a", 0.4179, 0.3583, 0.9175], ["C", "2a", 0.4587, 0.3712, 0.0302], ["H", "2a", 0.051, 0.6623, 0.8924], ["H", "2a", 0.0256, -0.0111, 0.7518], ["H", "2a", 0.1213, 0.6377, 0.0917], ["H", "2a", 0.1557, 0.5514, 0.6735], ["H", "2a", 0.1521, 0.0464, 0.6269], ["H", "2a", 0.2334, 0.4783, 0.4906], ["H", "2a", 0.3255, 0.3081, 0.1869], ["H", "2a", 0.3315, 0.3166, 0.7135], ["H", "2a", 0.3475, -0.0021, 0.7436], ["H", "2a", 0.4477, 0.3068, 0.5222], ["H", "2a", 0.3783, 0.9372, 0.9366], ["H", "2a", 0.444, 0.413, 0.3928], ["H", "2a", 0.4514, 0.9128, 0.1363], ["O", "2a", 0.1477, 0.2489, 0.4157], ["O", "2a", 0.2456, 0.7523, 0.2905], ["O", "2a", 0.4503, 0.0824, 0.3531], ["N", "2a", 0.0508, 0.8378, 0.2922]], "relaxed_in": "r²SCAN+rVV10", "starting_structure": "a measured one from the Crystallography Open Database"}, "values": {"r²SCAN_gap_without_the_coupling_eV": 3.04, "r²SCAN_gap_with_the_coupling_eV": 3.04, "valence_top_at": "zone-boundary point k = (0, 0, 0.5)", "conduction_bottom_at": "near k = (0.5, 0.33, 0)", "valence_spin_splitting_meV": 0, "valence_spin_splitting_coefficient_α_eV_Å": "under 0.05", "conduction_spin_splitting_meV": 0}, "ground_state": {"method": "r²SCAN+rVV10", "program": "dft", "energy_above_hull_meV_per_atom": 257, "magnetic_order": "none"}, "notes_on_the_results": {"notes": ["Without the coupling, neither edge is a threefold level that lies clear of the other bands, so no split-off energy is given.", "Spins at the valence edge: the band's two branches lie within 1 meV of each other. Near the zone-boundary point k = (0, 0, 0.5) they have no splitting that is linear in k, or one with a coefficient under 0.05 eV Å. The fit gives about 0.005, which is too small to be resolved here.", "Spins at the conduction edge: the band's two branches lie within 1 meV of each other. The edge lies 0.137 Å⁻¹ from the zone-boundary point k = (0.5, 0.5, 0), where time reversal makes them meet, and 7.6 meV lower than the band there. That is more than the splitting, so the edge has been moved by something else, and no linear coefficient describes it.", "The remaining notes are on the crystal's structure and ground state.", "Its volume ends 9% smaller than in the measured structure from which it began. The calculation leaves out thermal and zero-point expansion."]}, "run_times": {"this_property": ["r²SCAN single point, 2 runs (56 atoms): 11 s (24 k-points) and 19 s (105 k-points) on 16 vCPUs (AMD EPYC).", "r²SCAN single point with band energies, 3 runs (56 atoms, 24 k-points): from 16 s (bands at 11 k-points) to 31 s (bands at 76 k-points) on 16 vCPUs (AMD EPYC), summing to 66 s.", "r²SCAN+SOC single point with band energies (56 atoms, 24 k-points, with a search for the band edges over many further k-points): 1.9 min on 16 vCPUs (AMD EPYC).", "Together these used 55 vCPU-minutes."]}}